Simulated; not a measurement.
{"formula": "CaBeB14", "space_group": "Imma", "property": "orbital make-up of the electronic states", "method": {"name": "r²SCAN, with Löwdin's projections of the states", "program": "our DFT code", "known_error": "In our tests on 61 crystals, our DFT code and VASP agreed within 0.05 eV on a centre and 1 point on a share nine times in ten, but another choice of orbitals often changes a share by 10 to 60% of itself, and typically moves a centre by 0.1 eV, or by 0.3 for an early metal's d and 0.7 for a metal's p."}, "notes": ["Our DFT code projects the states on free atoms' orbitals, made orthogonal by Löwdin's method, and our own script averages over energy, so counts and shares are approximate.", "A shell's centre is the mean energy of the middle 80% of its filled states, over all its element's atoms, and its marks are the means around their 10% and 90% points. Its count includes its share of the bonds, so a formally empty shell has one too.", "Energies are from the valence-band top, and states are counted down to −17 eV. A shell may have gaps between its marks, so its centre is a mean and needn't be a level. Weight in a distant band can pull a mark far out, and the centre too.", "The shares of the highest filled and the lowest empty state are means over any states that are degenerate with them. Those within 0.3 eV can differ, since a flatter band nearby can outweigh that state.", "The rest of the states lies in shells that aren't named, such as most elements' outer s, or in no orbital, as between the atoms. Most metals' empty p shells aren't projected on, so their neighbours' counts and shares take in part of that weight.", "The empty d shell of Ca is projected on for the shares, and not for the counts.", "The d shell of Ca is wide enough to take in part of the neighbours' states, so its weight in the filled states can be too high."], "values": {"filled_shells": {"B 2p": {"electrons_per_atom": 2.4, "centre_eV": -4.91, "lower_mark_eV": -11.1, "upper_mark_eV": -1.3}}, "shares_within_0.3_eV_of_the_valence_band_top_percent": {"B 2p": 91, "Ca 3d": 1, "the rest": 7}, "shares_within_0.3_eV_of_the_conduction_band_bottom_percent": {"B 2p": 52, "Ca 3d": 36, "the rest": 12}, "shares_of_the_highest_filled_state_percent": {"B 2p": 94, "Ca 3d": 1, "the rest": 5}, "shares_of_the_lowest_empty_state_percent": {"B 2p": 51, "Ca 3d": 37, "the rest": 11}}, "structure": {"cell": {"a": 5.749, "b": 10.359, "c": 8.231}, "sites": [["Ca", "4e", 0, 0.25, 0.641], ["Be", "4c", 0.25, 0.25, 0.25], ["B", "8h", 0, 0.0896, 0.1678], ["B", "8h", 0, 0.1554, 0.3647], ["B", "8h", 0, 0.1655, 0.9684], ["B", "16j", 0.1615, 0.0581, 0.8396], ["B", "16j", 0.2463, 0.0806, 0.4529]], "relaxed_in": "r²SCAN", "starting_structure": "a calculated one from the Alexandria database"}, "ground_state": {"method": "r²SCAN", "program": "our DFT code", "energy_above_hull_meV_per_atom": 1, "magnetic_order": "none"}, "notes_on_the_results": {"notes": ["The remaining notes are on the crystal's structure and ground state.", "At its size, the gap in r²SCAN is typically 20 to 40% too narrow, by our tests, and can be under half the real one."]}, "run_times": {"this_property": ["Our DFT code, r²SCAN single point with density of states, 2 runs (32 atoms, 6×6×6 k-mesh, 12×12×12 k-mesh for the density of states): 53 to 65 s each on 16 vCPUs (Intel Xeon).", "Of these, the runs added for the analysis of the shells (methods run: r²SCAN) used 17 vCPU-minutes.", "Of these, the runs added for the analysis of the band edges (methods run: r²SCAN) used 14 vCPU-minutes.", "A calculation may also rest on runs that weren't added for it."]}}